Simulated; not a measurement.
{"formula": "Sc6Pd5Ge", "space_group": "Immm", "property": "surface energy and work function", "of": {"face": "(1 0 0)", "termination": "Sc6Pd5Ge, with Sc6Pd5Ge at 2.33 Å beneath it as cut"}, "method": {"name": "r²SCAN on a slab", "program": "dft", "known_error": "In our r²SCAN tests, work functions were 0.2 eV too low on average and up to 0.7 (37 faces of 16 crystals), and five elements' mean surface energies within 21% of measurement; compounds' are untested."}, "notes": ["The surface stress is rough: in our test on one face of a metal, it went from 0.8 to 1.9 N/m with the mesh and the thickness.", "The cut breaks 21.6 Sc–Pd (2.85 to 2.86 Å), 12.9 Sc–Sc (3.29 to 3.31 Å), 8.6 Pd–Pd (3.29 Å) and 4.3 Sc–Ge (2.87 Å) bonds per nm², besides 4.3 Pd–Ge (3.32 Å) contacts, for the two new faces together.", "The slab is bare and stoichiometric. A learned potential (PET-OMat) chose its cut and starting positions, from which r²SCAN relaxed it. A reconstruction may have been missed, and no other thickness was tried."], "values": {"surface_energy_J_per_m2": 1.23, "work_function_eV": 3.69, "tensile_surface_stress_averaged_over_directions_N_per_m": 1.7, "outer_atoms_move_out_from_slab_middle_A": {"Sc": 0.01, "Pd": -0.27, "Ge": 0.22}}, "structure": {"cell": {"a": 4.664, "b": 6.614, "c": 14.029}, "sites": [["Sc", "4g", 0, 0.2475, 0], ["Sc", "8l", 0, 0.2508, 0.3326], ["Pd", "2b", 0, 0.5, 0.5], ["Pd", "4i", 0, 0, 0.1659], ["Pd", "4j", 0.5, 0, 0.3315], ["Ge", "2c", 0.5, 0.5, 0]], "relaxed_in": "r²SCAN", "starting_structure": "a calculated one from the Alexandria database", "slab": {"atoms": 60, "thickness_A": 11.7, "surface_cell": {"a": 6.61, "b": 14.03, "gamma": 90.0}}}, "ground_state": {"method": "r²SCAN", "program": "dft", "energy_above_hull_meV_per_atom": 28, "magnetic_order": "none"}, "run_times": {"this_property": ["The learned potential PET-OMat, first guess at the structure, which DFT may not use (12 atoms): 10 s on 4 vCPUs (AMD EPYC).", "The learned potential PET-OMat, screening and relaxations of candidate slabs, 3 runs (at most 112 atoms): from 26 s (1 face) to 3.1 min (15 faces) on 16 vCPUs, summing to 4.6 min.", "r²SCAN relaxation in a fixed cell, 4 runs (cell with vacuum): from 38 s (60 atoms, 18 k-points, 5 steps) to 82 s (24 atoms, 64 k-points, 5 steps) on 16 vCPUs, summing to 3.8 min.", "r²SCAN single point, 8 runs: from 18 s (24 atoms, 108 k-points, cell with vacuum) to 1.8 min (24 atoms, 84 k-points, cell with vacuum) on 16 vCPUs, summing to 7.7 min.", "Together these used 4.3 vCPU-hours.", "These runs were for 4 cuts of its faces together."]}}